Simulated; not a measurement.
{"title": "Diffusion of Ir through WC, by W vacancies", "series": ["Guests in WC, on the W site", "Ir in conducting carbides, on a metal's site"], "method": "Plane-wave PAW DFT in our DFT code, in a neutral periodic cell of the ideal crystal, of fixed size, at 0 K, with no zero-point energy or spin–orbit coupling. The learned potential PET-OMat-S 1.0 proposed starting structures, and gives none of the values. r²SCAN relaxed them with quicker settings: a 2×2×2 k-mesh, a smearing of 0.2 eV, coarser grids, larger cores for a host's late metals, and plane waves that fade out around 390 eV. r²SCAN's energies are single points at those structures, on a 6×6×6 mesh (interpolated from a coarser one) with that cutoff at 570 eV and a search for lower electronic and magnetic states, and are extrapolated from a smearing of 0.1 eV to none. PBEsol, RPBE and optB86b-vdW gave single points on the coarse mesh, with spin only where r²SCAN has moments and with those structures stretched to each one's own lattice, and take r²SCAN's correction for the mesh.", "search": "The potential found 26 forms and tried 122 paths between them. r²SCAN then made 15 relaxations, screened the saddles that could matter by single points, and made 6 climbing-image elastic bands, from bent starts. No saddle's vibrations were calculated. The search allows one vacancy, within 5.2 Å of the guest, and at most one host atom on a wrong site, so it leaves out clusters of vacancies. This is diffusion through the perfect lattice, while in a real film grain boundaries are often much faster.", "definitions": "The migration barrier is the highest saddle of the lowest path found on which the guest can travel without end, over the defect's lowest form. The pair has to travel as a whole, so the vacancy must also get round the guest, or leave it and come back. A binding energy is positive where the two attract. The activation energies are the highest saddle over the lone guest on its site, with and without the cost of making the vacancy, and hold at low temperature while few guests are paired. But where a vacancy costs less than the binding energy, most guests on these sites are paired in equilibrium, so the one with equilibrium vacancies counts from the pair, and equals the migration barrier. Clusters aren't allowed for. A guest that prefers another sort of site has to pay that difference too. A removed host atom goes to a reservoir at either of two limits. Each is where the host meets that pure element (body-centred cubic W; diamond) or, if that comes first, where the other element's vacancies cost nothing. Each method has its own limits, which are named as in r²SCAN. These are outer bounds, which ignore antisites, the host's other compounds and any that the guest would form. A relaxation volume is by how much the defect would swell the crystal at a fixed shape (which the bulk modulus also assumes), and directions are on the conventional cell's three axes.", "known_errors": "Against measurements, the main method's activation energies with equilibrium vacancies, taken at a pure element's chemical potential or midway between the two and not at these records' narrower limits, were 51% off on average (2.25 eV, and at worst 101% too high, for Mo in MoSi₂) for 10 cases in TiC, ZrC, NbC, NiAl, MoSi₂, TiSi₂, CoSi₂ and TiN, and 9 were too high. That misses our mark for the values. The other functionals erred alike. The cell's size and the search's limits explain a part. The rest, which wasn't tested, is probably that real samples are off stoichiometry, and diffuse by clusters of defects or along boundaries. So diffusion in a real film may be many decades faster. The barrier wasn't checked apart from the other terms. In tests, a final mesh 1.6 times as dense moved 9 barriers by 0.01 eV on average (0.4% of their size, and 0.03 eV at most), and 21 vacancies' formation energies by 0.03 eV on average (1.4% of their size, and 0.13 eV at most). Cells of twice the size moved 14 barriers by 0.09 eV on average (3.0% of their size, and 0.39 eV at most), and 12 vacancies' formation energies by 0.07 eV on average (2.3% of their size, and 0.29 eV at most). VASP in our DFT code's place moved 7 barriers by 0.01 eV on average (0.3% of their size, and 0.02 eV at most), and 4 vacancies' formation energies by 0.01 eV on average (0.3% of their size, and 0.02 eV at most). The search can miss a lower path or form. Of 53 routes that a test searched again, twice as hard and with other potentials, 4 ended with a saddle or a resting form over 0.1 eV lower, and 2 with one that much higher, by up to 23% of the barrier. Binding energies are less sure in proportion. The denser mesh moved 7 of them by 0.03 eV on average (9% of their size, and 0.06 eV at most), and the larger cells moved 10 by 0.04 eV (10%, and 0.14 eV at most).", "host": {"name": "WC", "structure": "WC type", "space_group": "P-6m2 (187)", "r²SCAN lattice constants, Å": [2.913, 2.913, 2.836], "r²SCAN bulk modulus, GPa": 404, "supercell": "128 sites, at least 11.34 Å from their images", "formation energy, eV per atom": {"r²SCAN": -0.23, "PBEsol": -0.25, "RPBE": -0.2, "optB86b-vdW": -0.25}, "r²SCAN mean Bader charges, e": {"W": 1.49, "C": -1.49}, "r²SCAN chemical potentials, in eV from the pure elements'": {"W-rich": {"W": 0.0, "C": -0.46}, "C-rich": {"W": -0.46, "C": 0.0}}}, "values": {"migration barrier, eV": {"r²SCAN": 4.29, "PBEsol": 4.38, "RPBE": 4.03, "optB86b-vdW": 4.2}, "vacancy's formation energy, eV": {"against pure W": {"r²SCAN": 6.5, "PBEsol": 6.75, "RPBE": 6.06, "optB86b-vdW": 6.54}, "W-rich": {"r²SCAN": 6.5, "PBEsol": 6.75, "RPBE": 6.06, "optB86b-vdW": 6.54}, "C-rich": {"r²SCAN": 6.04, "PBEsol": 6.26, "RPBE": 5.66, "optB86b-vdW": 6.05}}, "activation energy with equilibrium vacancies, eV": {"W-rich": {"r²SCAN": 10.14, "PBEsol": 10.48, "RPBE": 9.46, "optB86b-vdW": 10.08}, "C-rich": {"r²SCAN": 9.68, "PBEsol": 9.98, "RPBE": 9.06, "optB86b-vdW": 9.59}}, "binding energy of the lowest pair, eV": {"r²SCAN": 0.66, "PBEsol": 0.65, "RPBE": 0.63, "optB86b-vdW": 0.66}, "activation energy at a fixed concentration of vacancies, eV": {"r²SCAN": 3.64, "PBEsol": 3.72, "RPBE": 3.4, "optB86b-vdW": 3.54}, "r²SCAN binding energy of a pair 5.05 Å apart, partly with the quicker settings, eV": 0.13, "the path's highest hop that moves the guest": {"in which": "the guest moves 2.95 Å", "its top over the lowest pair, eV": {"r²SCAN": 4.29, "PBEsol": 4.38, "RPBE": 4.03, "optB86b-vdW": 4.2}}, "directions": "That barrier is for travel within the (0 0 1) plane or any equivalent. A vacancy that goes further than 5.2 Å from the guest wasn't tried, and might open more directions at that barrier.", "migration barrier in all three dimensions (an upper bound), eV": {"r²SCAN": 4.44, "PBEsol": 4.45, "RPBE": 4.23, "optB86b-vdW": 4.34}, "agreement": "r²SCAN, PBEsol, RPBE and optB86b-vdW put the migration barrier from 4.03 to 4.38 eV, a spread of 8% of r²SCAN's value."}, "rates": {"about": "Each is log₁₀ of a rate in s⁻¹, as ν exp(−E/kT) with that functional's energy. ν is 3.4 THz, the frequency in a sine-shaped well of the limiting hop's r²SCAN height, length and mass. That leaves out the entropy and the number of equivalent hops, which can add two or more decades, and an error of 0.1 eV is 0.75 decades at 400 °C.", "one pair's passages over the highest saddle": {"100 °C": {"r²SCAN": -45.5, "PBEsol": -46.6, "RPBE": -41.9, "optB86b-vdW": -44.2}, "400 °C": {"r²SCAN": -19.6, "PBEsol": -20.2, "RPBE": -17.6, "optB86b-vdW": -18.9}, "800 °C": {"r²SCAN": -7.6, "PBEsol": -8.0, "RPBE": -6.4, "optB86b-vdW": -7.2}}}, "the lowest form, in r²SCAN": {"form": "The guest is on a site of W, 0.05 Å from its centre. Empty site: W (2.8 Å from the guest).", "guest's nearest atoms' distances, Å": {"C": [2.2, 2.2, 2.2, 2.24, 2.24, 2.25]}, "guest's Bader charge, e": 0.32, "guest's Bader volume, Å³": 14.6, "guest's moment, μB": 0.0, "relaxation volume, Å³": -3.3, "atoms around the guest (x y z from it, Å)": "C 1.53 -0.89 1.30; C 0.00 1.77 1.30; C -1.53 -0.89 1.30; C 0.00 1.70 -1.46; C -1.47 -0.85 -1.46; C 1.48 -0.85 -1.46; W 1.44 2.53 -0.06; W -1.44 2.53 -0.05; W -2.91 -0.01 -0.05; W -1.47 -2.51 -0.06; W 2.91 -0.01 -0.06; W 1.47 -2.51 -0.06; W 0.00 0.00 -2.92"}, "the highest saddle, in r²SCAN": {"on a hop in which": "the guest moves 2.95 Å", "guest's nearest atoms' distances, Å": {"C": [1.88, 1.88]}, "guest's Bader charge, e": 0.43, "guest's Bader volume, Å³": 16.3, "guest's moment, μB": 0.0, "relaxation volume, Å³": 1.2, "atoms around the guest (x y z from it, Å)": "C 0.01 -1.06 1.55; C 0.01 -1.06 -1.55; W 0.01 2.55 0.00; C -1.41 1.70 -1.45; C -1.41 1.70 1.45; C 1.43 1.70 -1.45; C 1.43 1.70 1.45; W 0.01 -2.69 0.00; W -1.46 -0.08 2.76; W -1.46 -0.08 -2.76; W 1.48 -0.08 -2.76; W 1.48 -0.08 2.76; C -2.99 -0.98 -1.47; C -2.99 -0.98 1.47; C 3.01 -0.98 -1.47; C 3.01 -0.98 1.47"}, "path": {"about": "Energies here are r²SCAN's with the quicker settings, over form A, which is the lowest with the final ones. These hops can be repeated without end, and each round advances the guest by 2.52 Å along [1 2 0] on average.", "forms": {"A": {"energy, eV": 0.0, "form": "The guest is on a site of W, 0.05 Å from its centre. Empty site: W (2.8 Å from the guest)."}, "B": {"energy, eV": 0.33, "form": "The guest is on a site of W, 0.02 Å from its centre. Empty site: W (2.9 Å from the guest)."}}, "hops": [{"from": "B", "to": "B", "in which": "an atom of W moves 2.8 Å", "top, eV": 4.12}, {"from": "B", "to": "B", "in which": "the guest moves 2.95 Å", "top, eV": 4.31}, {"from": "B", "to": "B", "in which": "an atom of W moves 2.83 Å", "top, eV": 3.77}]}, "run_times": ["r²SCAN relaxation of the perfect supercell, in our DFT code (128 atoms): 47 s on 16 vCPUs (AMD EPYC).", "r²SCAN single points at the full cutoff, on the fine mesh with a search for lower electronic states, and on the coarse mesh, in our DFT code, 2 runs (127 to 128 atoms): 753 to 4,001 s each on 16 vCPUs (AMD EPYC, Intel Xeon).", "single points in PBEsol, RPBE, optB86b-vdW, in our DFT code, 2 runs (127 to 128 atoms): 176 to 201 s each on 8 vCPUs (AMD EPYC).", "relaxations of a reference crystal or molecule in each functional, in our DFT code, 8 runs (1 to 8 atoms): 8 to 70 s each on 8 vCPUs (AMD EPYC, Intel Xeon).", "a search for forms and paths with the learned potential PET-OMat-S 1.0, which only proposes structures (127 atoms): 1,670 s on 8 vCPUs (AMD EPYC).", "a stretch of the search for the lowest path, which is many r²SCAN relaxations and elastic bands, in our DFT code (127 atoms): 174 s on one H100.", "r²SCAN single points at the full cutoff, on the fine mesh with a search for lower electronic states, and on the coarse mesh, in our DFT code, 5 runs (127 to 128 atoms): 35 to 59 s each on one H100.", "single points in PBEsol, RPBE, optB86b-vdW, in our DFT code, 2 runs (127 to 128 atoms): 12 to 30 s each on one H100.", "a search for single sites' forms with the learned potential PET-OMat-S 1.0, which only proposes structures, 2 runs (127 to 128 atoms): 48 to 351 s each on 4 vCPUs (AMD EPYC, Intel Xeon).", "r²SCAN relaxations of one site, in our DFT code, 2 runs (127 to 128 atoms): 47 to 230 s each on 8 vCPUs (AMD EPYC, AMD EPYC 9755)."]}